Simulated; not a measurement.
{"formula": "LaNb4O6", "space_group": "P4/mmm", "property": "orbital make-up of the electronic states", "method": {"name": "r²SCAN, with Löwdin's projections of the states", "program": "our DFT code", "known_error": "In our tests on 61 crystals, our DFT code and VASP agreed within 0.05 eV on a centre and 1 point on a share nine times in ten, but another choice of orbitals often changes a share by 10 to 60% of itself, and typically moves a centre by 0.1 eV, or by 0.3 for an early metal's d and 0.7 for a metal's p."}, "notes": ["Our DFT code projects the states on free atoms' orbitals, made orthogonal by Löwdin's method, and our own script averages over energy, so counts and shares are approximate.", "A shell's centre is the mean energy of the middle 80% of its filled states, over all its element's atoms, and its marks are the means around their 10% and 90% points. Its count includes its share of the bonds, so a formally empty shell has one too.", "What a shell has below the lowest energy that is counted, as in the 2s bands of N, O and F, is left out, so its count can be short.", "Energies are from the Fermi level, and states are counted down to −12 eV. A shell may have gaps between its marks, so its centre is a mean and needn't be a level. Weight in a distant band can pull a mark far out, and the centre too.", "Densities of states are of both spins, and are converged to about 5%, except beside narrow peaks and in dips. Those at the Fermi level are averaged over about 0.1 eV, so beside a steep edge they take in its tail.", "The rest of the states lies in shells that aren't named, such as most elements' outer s, or in no orbital, as between the atoms. Most metals' empty p shells aren't projected on, so their neighbours' counts and shares take in part of that weight.", "The d shell of La is wide enough to take in part of the neighbours' states, so its weight in the filled states and at the Fermi level can be too high.", "The f shell of La is empty in the free atom, so its count is mixed in from other states, and its weight in the filled states and at the Fermi level depends much on the projection."], "values": {"filled_shells": {"La 5d": {"electrons_per_atom": 1.0, "centre_eV": -6.19, "lower_mark_eV": -7.9, "upper_mark_eV": -1.9}, "La 4f": {"electrons_per_atom": 0.3, "centre_eV": -3.42, "lower_mark_eV": -7.0, "upper_mark_eV": -0.1}, "Nb 4d": {"electrons_per_atom": 3.5, "centre_eV": -3.75, "lower_mark_eV": -7.9, "upper_mark_eV": -0.6}, "O 2p": {"electrons_per_atom": 4.9, "centre_eV": -6.42, "lower_mark_eV": -8.1, "upper_mark_eV": -4.6}}, "states_at_the_fermi_level_per_eV_per_atom": 0.38, "mean_states_per_eV_per_atom_in_ranges_from_the_fermi_level": {"−1.5 to 0 eV": 0.25, "−0.3 to 0 eV": 0.28, "0 to 0.3 eV": 0.43, "0 to 1.5 eV": 1.27}, "shares_at_the_fermi_level_percent": {"Nb 4d": 75, "O 2p": 12, "La 4f": 6, "La 5d": 4, "the rest": 3}, "states_at_the_fermi_level_per_eV_per_atom_of_its_element": {"La 5d": 0.16, "La 4f": 0.27, "Nb 4d": 0.79, "O 2p": 0.087}}, "structure": {"cell": {"a": 4.191, "c": 7.961}, "sites": [["La", "1a", 0, 0, 0], ["Nb", "2e", 0, 0.5, 0.5], ["Nb", "2h", 0.5, 0.5, 0.2558], ["O", "1b", 0, 0, 0.5], ["O", "1c", 0.5, 0.5, 0], ["O", "4i", 0, 0.5, 0.2278]], "relaxed_in": "r²SCAN", "starting_structure": "a calculated one, made by putting other elements into a structure from the Materials Project or the Crystallography Open Database and relaxing it with the learned potential PET-OMat"}, "ground_state": {"method": "r²SCAN", "program": "our DFT code", "energy_above_hull_meV_per_atom": 81, "magnetic_order": "none"}, "notes_on_the_results": {"notes": ["Within 1.5 eV of the Fermi level the density of states, per eV and atom and averaged over about 0.1 eV, is highest (3.40) at +1.00 eV. It stays above half of that from +0.78 to +1.23 eV. Within 1.5 eV of the Fermi level it is lowest (0.17) at the lower end of that range."]}, "run_times": {"this_property": ["Our DFT code, r²SCAN single point with density of states (11 atoms, 405 k-points, 2,304-point k-mesh for the density of states): 14 s on 16 vCPUs (AMD EPYC)."]}}